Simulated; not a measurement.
{"formula": "NaCoF4", "space_group": "P2_1/c", "property": "refractive index and optical absorption", "method": {"name": "r²SCAN+U by independent particles, moved to HSE06's gap, without excitons, local fields, phonons or spin–orbit coupling", "program": "dft", "known_error": "We have no test on magnets, and in our tests on 54 other crystals with direct gaps over 1.2 eV, it missed the refractive index measured below the gap by 3% on average."}, "notes": ["In a magnet one shift for all transitions is crude, and those within an ion's own shell, which colour many such crystals, are missing.", "The onsets share the error of HSE06's gap. In our tests on 44 magnetic insulators of 3d metals, HSE06 missed the measured gap, mostly an edge of absorption, by 0.7 eV on average, and was usually too wide.", "Coordinates of k are in the reciprocal axes of the conventional cell.", "The remaining notes are on the crystal's structure and ground state.", "In our tests on five chlorides and bromides, the gap in r²SCAN with a U was up to 1.5 eV too narrow. We have tested no fluoride, whose gap may be several eV too narrow.", "r²SCAN+U can choose the wrong magnetic order, or give one to a crystal that really has none."], "structure": {"cell": {"a": 5.722, "b": 4.947, "c": 5.589, "beta": 108.87}, "sites": [["Na", "2a", 0, 0, 0], ["Co", "2d", 0.5, 0, 0.5], ["F", "4e", 0.193, 0.1493, 0.4007], ["F", "4e", 0.3832, 0.719, 0.6868]], "relaxed_in": "r²SCAN+U (U = 2.3 eV on Co)", "starting_structure": "a calculated one from the Open Quantum Materials Database"}, "values": {"refractive_index_at_long_wavelengths": 1.53, "electronic_permittivity": 2.35, "refractive_index_at_589_nm": 1.56, "refractive_index_at_589_nm_by_polarisation": {"along c": 1.52, "along b": 1.53, "perpendicular to the bc plane": 1.62}, "birefringence_at_long_wavelengths": 0.098, "birefringence_at_589_nm": 0.109, "abbe_number": 27, "onset_of_direct_absorption_at_1_per_μm_eV": 4.44, "onset_above_band_gap_eV": 0.01, "onset_of_direct_absorption_at_10_per_μm_eV": 4.5, "direct_absorption_at_589_nm_per_μm": 0, "efficiency_of_an_ideal_solar_cell_0.5_μm_thick_by_direct_absorption_percent": 0.0}, "ground_state": {"method": "r²SCAN+U", "program": "dft", "energy_above_hull_meV_per_atom": 0, "magnetic_order": "antiferromagnetic"}, "notes_on_the_results": {"notes": ["Every transition is moved up by 1.62 eV, which makes the least direct gap 4.43 eV, as in HSE06. That is also its band gap.", "The transition across r²SCAN+U's least direct gap, at the zone-boundary point k = (0.5, 0.5, −0.5), is forbidden or nearly so: its Kane energy 2|p|²/m is under 0.01 eV. No transition at that point up to 3.0 eV higher has a mean Kane energy of 1 eV. But absorption is strong just above that gap, so the transition across the least direct gap doesn't describe the edge.", "The polarisations' onsets lie close together: their spread, from where one reaches 1 per μm to where all do, is 0.03 eV.", "Up to 11 eV, the mean ε₂, smoothed by 0.1 eV, has 7 peaks, of which the lowest in energy and the most prominent are 0.47 at 4.6 eV, 2.6 at 5.5 eV, 1.8 at 6.5 eV and 3.0 at 7.8 eV."]}, "run_times": {"this_property": ["HSE06 single point with band energies (12 atoms, 75 k-points, bands at 9 k-points, spin-polarised): 1.7 min on 16 vCPUs (Intel Xeon).", "r²SCAN+U single point with independent-particle optics (12 atoms, 240 k-points, 120-point k-mesh for the optics, 98 bands, k·p interpolation between the k-points, spin-polarised): 50 s on 16 vCPUs (Intel Xeon).", "r²SCAN+U single point with independent-particle optics (12 atoms, 240 k-points, 1 k-point for the optics, 29 empty bands, spin-polarised): 72 s on 16 vCPUs (Intel Xeon).", "Together these used 60 vCPU-minutes."]}}